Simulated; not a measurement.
{"formula": "C18H16FNO2", "space_group": "P2_1", "property": "Bader charges", "method": {"name": "r²SCAN+rVV10, with Bader's analysis of the density", "program": "our DFT code", "known_error": "In our tests on over 100 crystals, our DFT code's and VASP's mean charges of an element differed by 0.01 e in the median, and by about 0.3 e at most, in perchlorates, where our DFT code's match a calculation with all the electrons."}, "notes": ["Sites are numbered by element in the order of the structure's list, and are given only where an element's atoms differ by 0.05 e or more.", "A Bader charge is not an oxidation state: in a salt it's usually smaller, and in an alloy it also counts how the atoms share the space.", "Our own script averages the atoms' charges, and gives any maximum of the density on a bond between two like atoms of a non-metal or metalloid to those atoms.", "The remaining notes are on the crystal's structure and ground state.", "In a crystal of molecules, the gap in r²SCAN+rVV10 was typically 35 to 45% narrower than by G₀W₀ in our tests."], "values": {"mean_charges_e": {"C": 0.11, "H": 0.15, "O": -1.28, "N": -1.21, "F": -0.69}, "charges_of_unlike_sites_e": {"C1": -0.04, "C2": -0.04, "C3": -0.03, "C4": -0.02, "C5": -0.04, "C6": -0.05, "C7": 0.46, "C8": 0.0, "C9": -0.04, "C10": -0.05, "C11": 0.33, "C12": 0.01, "C13": 1.73, "C14": -0.04, "C15": -0.05, "C16": -0.05, "C17": -0.05, "C18": -0.03, "H1": 0.09, "H2": 0.06, "H3": 0.09, "H4": 0.07, "H5": 0.06, "H6": 0.06, "H7": 0.07, "H8": 0.08, "H9": 0.07, "H10": 0.54, "H11": 0.51, "H12": 0.05, "H13": 0.05, "H14": 0.52, "H15": 0.08, "H16": 0.06}, "mean_basin_volumes_Å3": {"C": 10.7, "H": 5.6, "O": 17.6, "N": 13.2, "F": 16.0}}, "structure": {"cell": {"a": 9.883, "b": 6.167, "c": 12.207, "beta": 105.52}, "sites": [["C", "2a", 0.0223, 0, 0.2126], ["C", "2a", 0.0286, 0.4165, 0.1239], ["C", "2a", 0.094, 0.7893, 0.9153], ["C", "2a", 0.0978, 0.5775, 0.8683], ["C", "2a", 0.1424, 0.1242, 0.2464], ["C", "2a", 0.1439, 0.3365, 0.2029], ["C", "2a", 0.1581, 0.145, 0.6075], ["C", "2a", 0.1662, 0.9602, 0.6728], ["C", "2a", 0.2122, 0.8638, 1], ["C", "2a", 0.2207, 0.45, 0.9066], ["C", "2a", 0.2553, 0.4618, 0.5266], ["C", "2a", 0.2749, 0.2639, 0.6003], ["C", "2a", 0.2722, 0.026, 0.3237], ["C", "2a", 0.2983, 0.8881, 0.7338], ["C", "2a", 0.3289, 0.7347, 0.0369], ["C", "2a", 0.3335, 0.5268, 0.9895], ["C", "2a", 0.4058, 0.1897, 0.6637], ["C", "2a", 0.4177, 0.0022, 0.7288], ["H", "2a", 0.0226, 0.838, 0.2473], ["H", "2a", 0.0309, 0.5782, 0.0894], ["H", "2a", 0.0712, 0.8743, 0.6746], ["H", "2a", 0.1669, 0.4406, 0.4518], ["H", "2a", 0.2085, 0.0238, 0.0362], ["H", "2a", 0.2236, 0.2903, 0.8697], ["H", "2a", 0.2374, 0.4351, 0.2312], ["H", "2a", 0.2318, 0.6044, 0.5712], ["H", "2a", 0.3075, 0.7421, 0.7847], ["H", "2a", 0.3546, 0.6512, 0.4345], ["H", "2a", 0.3951, 0.3847, 0.4346], ["H", "2a", 0.4183, 0.7923, 0.103], ["H", "2a", 0.427, 0.4278, 0.019], ["H", "2a", 0.4712, 0.5432, 0.5508], ["H", "2a", 0.5002, 0.2785, 0.6624], ["H", "2a", 0.4794, 0.4437, 0.2254], ["O", "2a", 0.2668, 0.8295, 0.3482], ["O", "2a", 0.3805, 0.1451, 0.3565], ["N", "2a", 0.3798, 0.5119, 0.4858], ["F", "2a", 0.0303, 0.2154, 0.5472]], "relaxed_in": "r²SCAN+rVV10", "starting_structure": "a measured one from the Crystallography Open Database"}, "ground_state": {"method": "r²SCAN+rVV10", "program": "our DFT code", "energy_above_hull_meV_per_atom": 179, "magnetic_order": "none"}, "notes_on_the_results": {"notes": ["The basins leave out 3% of the cell, where the density is under 0.001 electrons per bohr³."]}, "run_times": {"this_property": ["Our DFT code, r²SCAN+rVV10 single point with Bader charges (76 atoms, 60 k-points): 35 s on 16 vCPUs (AMD EPYC)."]}}